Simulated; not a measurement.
{"series": "Wet etching by peracetic acid, as an oxidant, with 3 further water molecules: M(OH)–M′ in a ten-atom cage, as on a (111) face", "what_changes": "the elements", "about": "These values are gathered from the members' own records, and the series may have further members that aren't given here. A pair of members is compared in the methods that have both. The methods disagree on it if two put it in opposite orders, each by more than any stated margin, and it's otherwise too close to tell if one is within that margin. Signs are counted likewise. A percentage is null where the mean size is within the margin. Agreement between methods doesn't show that they're right.", "quantities": [{"quantity": "the free-energy barrier at 25 °C, in kJ/mol, as the largest rise from the separate reactants, their complex or an intermediate", "methods_and_checks": ["Each cluster is a free molecule, whose name gives the bond that breaks after a dash, or as atoms 1 and 2 of its SMILES, and one step's rate isn't a film's etch rate. The functionals' values are def2-TZVPD single points by PySCF 2.15.1, in SMD water unless another continuum is named, on B3LYP-D4's structures, which a learned potential proposed, and with B3LYP-D4's vibrations. Any CCSD(T) is Psi4 1.11's DLPNO, with MP2's correction to the basis limit and ωB97M-V's solvation. The separate reactants are the cluster alone, and the etchant with its waters, each at 1 mol/L but for water, which is pure. Every method's barrier is along the path whose top is the lowest found by ωB97M-V, though it may start from a minimum beside that path, and every method's highest free energy is on that same path, which needn't be the lowest by the other methods. These calculations missed their check against measurements. ωB97M-V's barriers are 13 kJ/mol (17%) off on average for molecules in water, and order 49 of 53 clearly different pairs rightly, but its differences are about as far off as the measured ones are large. Against films' etch rates it's 27 kJ/mol (30%) off for Si, Ge and their compounds, and 44 (54%) too low for metals' oxides. It orders only 24 of 35 clear pairs of films rightly, and wrongly makes nitride faster than silica in dilute HF, and Ge slower than Si in H₂O₂.", "In our oxidations by peroxides, ωB97M-V is on average 14 kJ/mol (about 12% of the barrier) above CCSD(T) at 100 highest saddles whose O–O is over 1.7 Å, by up to 49, but on average level with it at 292 shorter ones. So a barrier with a long O–O is probably too high, and its choice between two mechanisms with unlike O–O lengths is unreliable.", "The products' complex is the lowest oxidised form that was found, which may lie further steps beyond the last saddle."], "members": [{"member": "Si(OH)–Si at a corner of a ten-atom cage cut from silicon and capped with H, as on a (111) face", "note": "Oxidation in several steps.", "ωB97M-V": 88.8, "PBE0-D3(BJ)": 81.4, "r²SCAN-D4": 65.6, "LC-ωPBE-D3(BJ)": 110.2, "ωB97M-V in C-PCM": 96.1}, {"member": "Si(OH)–Ge at a corner of a ten-atom cage cut from silicon and capped with H, as on a (111) face, with Si elsewhere", "note": "Oxidation in several steps.", "ωB97M-V": 88.0, "PBE0-D3(BJ)": 80.4, "r²SCAN-D4": 64.1, "LC-ωPBE-D3(BJ)": 108.6, "ωB97M-V in C-PCM": 94.6}, {"member": "Ge(OH)–Si at a corner of a ten-atom cage cut from silicon and capped with H, as on a (111) face, with Si elsewhere", "note": "Oxidation in several steps.", "ωB97M-V": 77.3, "PBE0-D3(BJ)": 74.7, "r²SCAN-D4": 68.8, "LC-ωPBE-D3(BJ)": 98.9, "ωB97M-V in C-PCM": 81.3}, {"member": "Ge(OH)–Ge at a corner of a ten-atom cage cut from germanium and capped with H, as on a (111) face", "note": "Oxidation in one step. Its record lists a doubt.", "ωB97M-V": 120.8, "PBE0-D3(BJ)": 105.4, "LC-ωPBE-D3(BJ)": 144.2, "ωB97M-V in C-PCM": 127.1}]}, {"quantity": "the path's highest free energy above the separate reactants at 25 °C, in kJ/mol", "methods_and_checks": ["Each cluster is a free molecule, whose name gives the bond that breaks after a dash, or as atoms 1 and 2 of its SMILES, and one step's rate isn't a film's etch rate. The functionals' values are def2-TZVPD single points by PySCF 2.15.1, in SMD water unless another continuum is named, on B3LYP-D4's structures, which a learned potential proposed, and with B3LYP-D4's vibrations. Any CCSD(T) is Psi4 1.11's DLPNO, with MP2's correction to the basis limit and ωB97M-V's solvation. The separate reactants are the cluster alone, and the etchant with its waters, each at 1 mol/L but for water, which is pure. Every method's barrier is along the path whose top is the lowest found by ωB97M-V, though it may start from a minimum beside that path, and every method's highest free energy is on that same path, which needn't be the lowest by the other methods. These calculations missed their check against measurements. ωB97M-V's barriers are 13 kJ/mol (17%) off on average for molecules in water, and order 49 of 53 clearly different pairs rightly, but its differences are about as far off as the measured ones are large. Against films' etch rates it's 27 kJ/mol (30%) off for Si, Ge and their compounds, and 44 (54%) too low for metals' oxides. It orders only 24 of 35 clear pairs of films rightly, and wrongly makes nitride faster than silica in dilute HF, and Ge slower than Si in H₂O₂.", "In our oxidations by peroxides, ωB97M-V is on average 14 kJ/mol (about 12% of the barrier) above CCSD(T) at 100 highest saddles whose O–O is over 1.7 Å, by up to 49, but on average level with it at 292 shorter ones. So a barrier with a long O–O is probably too high, and its choice between two mechanisms with unlike O–O lengths is unreliable.", "The products' complex is the lowest oxidised form that was found, which may lie further steps beyond the last saddle."], "members": [{"member": "Si(OH)–Si at a corner of a ten-atom cage cut from silicon and capped with H, as on a (111) face", "ωB97M-V": 88.8, "PBE0-D3(BJ)": 81.4, "r²SCAN-D4": 65.6, "LC-ωPBE-D3(BJ)": 110.2, "ωB97M-V in C-PCM": 96.1}, {"member": "Si(OH)–Ge at a corner of a ten-atom cage cut from silicon and capped with H, as on a (111) face, with Si elsewhere", "ωB97M-V": 88.0, "PBE0-D3(BJ)": 80.4, "r²SCAN-D4": 64.1, "LC-ωPBE-D3(BJ)": 108.6, "ωB97M-V in C-PCM": 94.6}, {"member": "Ge(OH)–Si at a corner of a ten-atom cage cut from silicon and capped with H, as on a (111) face, with Si elsewhere", "ωB97M-V": 77.3, "PBE0-D3(BJ)": 74.7, "r²SCAN-D4": 68.8, "LC-ωPBE-D3(BJ)": 98.9, "ωB97M-V in C-PCM": 81.3}, {"member": "Ge(OH)–Ge at a corner of a ten-atom cage cut from germanium and capped with H, as on a (111) face", "ωB97M-V": 120.8, "PBE0-D3(BJ)": 105.4, "LC-ωPBE-D3(BJ)": 144.2, "ωB97M-V in C-PCM": 127.1}]}, {"quantity": "the free energy of the whole reaction with the neutral reagent, between separate molecules with no explicit water at 25 °C, in kJ/mol", "methods_and_checks": ["Each cluster is a free molecule, whose name gives the bond that breaks after a dash, or as atoms 1 and 2 of its SMILES, and one step's rate isn't a film's etch rate. The functionals' values are def2-TZVPD single points by PySCF 2.15.1, in SMD water unless another continuum is named, on B3LYP-D4's structures, which a learned potential proposed, and with B3LYP-D4's vibrations. Any CCSD(T) is Psi4 1.11's DLPNO, with MP2's correction to the basis limit and ωB97M-V's solvation. The separate reactants are the cluster alone, and the etchant with its waters, each at 1 mol/L but for water, which is pure.", "Against eight measured equilibria, ωB97M-V's net reactions are 28 kJ/mol (109%) too favourable for the four in which HF replaces a borate's OH, and 6 (47%) off on average for the rest."], "members": [{"member": "Si(OH)–Si at a corner of a ten-atom cage cut from silicon and capped with H, as on a (111) face", "ωB97M-V": -502.6, "PBE0-D3(BJ)": -473.6, "r²SCAN-D4": -481.6, "LC-ωPBE-D3(BJ)": -492.4, "CCSD(T)": -505.4, "ωB97M-V in C-PCM": -503.0}, {"member": "Si(OH)–Ge at a corner of a ten-atom cage cut from silicon and capped with H, as on a (111) face, with Si elsewhere", "ωB97M-V": -429.4, "PBE0-D3(BJ)": -404.5, "r²SCAN-D4": -410.3, "LC-ωPBE-D3(BJ)": -422.8, "ωB97M-V in C-PCM": -426.2}, {"member": "Ge(OH)–Si at a corner of a ten-atom cage cut from silicon and capped with H, as on a (111) face, with Si elsewhere", "ωB97M-V": -425.6, "PBE0-D3(BJ)": -401.2, "r²SCAN-D4": -407.9, "LC-ωPBE-D3(BJ)": -418.6, "ωB97M-V in C-PCM": -423.4}, {"member": "Ge(OH)–Ge at a corner of a ten-atom cage cut from germanium and capped with H, as on a (111) face", "ωB97M-V": -356.4, "PBE0-D3(BJ)": -336.7, "r²SCAN-D4": -341.8, "LC-ωPBE-D3(BJ)": -354.4, "ωB97M-V in C-PCM": -347.7}], "agreement": {"margin": 4.0, "all methods": {"on_each_member's_sign": {"agree": 4, "disagree": 0}, "on_each_pair's_order": {"agree": 5, "disagree": 0, "too_close_to_tell": 1}}, "PBE0-D3(BJ) against ωB97M-V": {"on_each_member's_sign": {"agree": 4, "disagree": 0}, "on_each_pair's_order": {"agree": 5, "disagree": 0, "too_close_to_tell": 1}, "mean_difference": 24.5, "mean_absolute_difference_as_percent_of_the_mean_size": 5.7, "mean_absolute_difference_in_changes_between_members_as_percent_of_their_mean_size": 6.4}, "r²SCAN-D4 against ωB97M-V": {"on_each_member's_sign": {"agree": 4, "disagree": 0}, "on_each_pair's_order": {"agree": 5, "disagree": 0, "too_close_to_tell": 1}, "mean_difference": 18.1, "mean_absolute_difference_as_percent_of_the_mean_size": 4.2, "mean_absolute_difference_in_changes_between_members_as_percent_of_their_mean_size": 4.7}, "LC-ωPBE-D3(BJ) against ωB97M-V": {"on_each_member's_sign": {"agree": 4, "disagree": 0}, "on_each_pair's_order": {"agree": 5, "disagree": 0, "too_close_to_tell": 1}, "mean_difference": 6.45, "mean_absolute_difference_as_percent_of_the_mean_size": 1.5, "mean_absolute_difference_in_changes_between_members_as_percent_of_their_mean_size": 5.7}, "ωB97M-V in C-PCM against ωB97M-V": {"on_each_member's_sign": {"agree": 4, "disagree": 0}, "on_each_pair's_order": {"agree": 5, "disagree": 0, "too_close_to_tell": 1}, "mean_difference": 3.43, "mean_absolute_difference_as_percent_of_the_mean_size": 0.8, "mean_absolute_difference_in_changes_between_members_as_percent_of_their_mean_size": 6.4}}}]}